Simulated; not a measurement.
{"material": "amorphous Al₇₃Si₂₂Ba₅ oxide", "family": "silicate glasses and oxynitrides", "design": {"base": "Al", "second": "Si", "second_percent": 22, "third": "Ba", "third_percent": 5, "fourth": null, "fourth_percent": 0, "nitrogen": 0}, "nominal_atomic_percent": {"Al": 28.24, "Ba": 1.93, "O": 61.32, "Si": 8.51}, "method": "The learned potential PET-MAD-S 1.6 cooled 6 melts of about 100 atoms (starting temperature 3700 to 4100 K) at 81 to 89 K/ps, with its pressure corrected to DFT's, to 45% of their starting temperature, and then to 300 K in a few ps. r²SCAN+rVV10 then relaxed each glass's atoms and volume at 0 K. Springs kept the hot anions from pairing. So fast a quench leaves more disorder than a real glass has, and the composition may really crystallise or unmix. VASP then calculated the cells in r²SCAN+rVV10 at one k-point, without spin. A learned potential proposes how the ions follow a strain or a field, and directions in which it slides are pinned. That can leave one cell's modulus a fifth too high. The moduli are Voigt's averages, an upper bound. Neighbours are counted within 1.32 times the cation's usual distance to its three nearest anions, and their means are over the cations. The mean bond length averages each kind of bond's median. The formation energy is from the elements' crystals and molecules, with no correction. The electrons' responses are plain r²SCAN's. The spectrum is of independent electrons on a finer mesh, with the empty bands raised by HSE06's shift. Tauc's line is fitted where α is 30,000 to 200,000 per cm, and no gap is given where it ends well below the cells' lowest transitions. The index is at 633 nm, from ε∞ in a finite field, with that spectrum's dispersion.", "check_against_measurements": {"summary": "Against measurements on dense films and bulk glasses of oxides and oxynitrides, this method's mean error, and its root-mean-square error in a change, were: density 1% low and 5% (45 cases); Young's modulus 18% low and 21% (29 cases); index 1% high and 3% (34 cases); dielectric constant κ 3% low and 37% (76 cases); Tauc gap 13% low and 23% (31 cases, and 1 with no value). Over amorphous materials of all sorts, they were 1% high and 2% for 50 bond lengths, and 1% high and 13% for 53 coordination numbers. No formation energy or thermal conductivity was compared.", "properties": {"density": {"bar": "met", "least_change_taken_as_resolved": "12%"}, "Young's modulus": {"bar": "missed, with an error in a change of 21% (23% among films), against a bar of 11% and 64% for predicting no change", "least_change_taken_as_resolved": "26%"}, "refractive index": {"bar": "missed, with an error in a change of 4.1% among films, against a bar of 3.5% and 19% for predicting no change", "least_change_taken_as_resolved": "7%"}, "dielectric constant κ": {"bar": "missed, with an error in a change of 37% (45% among films), against a bar of 15% and 90% for predicting no change", "least_change_taken_as_resolved": "57%"}, "Tauc gap": {"bar": "missed, with an error in a change of 23%, against a bar of 9% and 39% for predicting no change", "least_change_taken_as_resolved": "26%"}, "mean bond length": {"bar": "missed, with an error in a change of 2.7% among films, against a bar of 2% and 22% for predicting no change", "least_change_taken_as_resolved": "4%"}, "mean coordination number": {"bar": "missed, with an error in a change of 13% (15% among films), against a bar of 10% and 69% for predicting no change", "least_change_taken_as_resolved": "17%"}}}, "density_g_per_cm3": {"mean": 3.075, "standard_error": 0.04, "cells": 6}, "youngs_modulus_gpa": {"mean": 110.753, "standard_error": 3.808, "cells": 6}, "refractive_index": {"mean": 1.622, "standard_error": 0.01, "cells": 4}, "static_dielectric_constant": {"mean": 7.807, "standard_error": 0.337, "cells": 4}, "tauc_gap_ev": {"mean": 6.005, "standard_error": 0.068, "cells": 4}, "mean_coordination": {"mean": 4.589, "standard_error": 0.047, "cells": 6}, "mean_bond_length_angstrom": {"mean": 1.867, "standard_error": 0.003, "cells": 6}, "formation_energy_ev_per_atom": {"mean": -3.162, "standard_error": 0.006, "cells": 6}, "neighbours": {"Al": {"O": {"number": 4.47, "median_distance_angstrom": 1.799}}, "Ba": {"O": {"number": 8.667, "median_distance_angstrom": 2.838}}, "O": {"Al": {"number": 2.052, "median_distance_angstrom": 1.799}, "Ba": {"number": 0.284, "median_distance_angstrom": 2.838}, "Si": {"number": 0.56, "median_distance_angstrom": 1.623}}, "Si": {"O": {"number": 4.02, "median_distance_angstrom": 1.623}}}, "spectrum": {"note": "Near and below the gap it includes the defect states that so fast a quench leaves.", "photon_energy_ev": [5.0, 5.5, 6.0, 6.5, 7.0, 7.5, 8.0, 8.5, 9.0], "epsilon_2": [0.0, 0.003, 0.025, 0.088, 0.212, 0.379, 0.623, 0.888, 1.131]}, "notes_on_the_results": {"remarks": ["HSE06's highest filled and lowest empty levels at Γ, which may be a defect's, lie 5.42, 5.56, 5.58, 5.61 eV apart in the cells. It puts the six levels on each side of the gap 1.16 eV further apart, on average, than r²SCAN does.", "Tauc's line is fitted to the cells' mean r²SCAN spectrum of independent electrons, raised by that much, where α is 30,000 to 200,000 cm⁻¹. α first reaches 10,000 cm⁻¹ at 6.35 eV and 100,000 cm⁻¹ at 7.80 eV.", "The cells' own indices are 1.596, 1.618, 1.635, 1.639, and those cells' mean density is 3.055 g/cm³."]}, "run_times": ["melt and quench on the learned potential PET-MAD-S 1.6, 6 runs (98 to 101 atoms): 6,478 to 7,321 s each on 4 vCPUs (AMD EPYC).", "r²SCAN+rVV10 relaxation in VASP, 6 runs (98 to 101 atoms): 189 to 618 s each on 16 vCPUs (AMD EPYC, Intel Xeon).", "r²SCAN response to a field in VASP, 4 runs (98 to 101 atoms): 467 to 715 s each on 16 vCPUs (AMD EPYC, Intel Xeon).", "r²SCAN+rVV10 force constants in VASP, 4 runs (98 to 101 atoms): 343 to 617 s each on 16 vCPUs (AMD EPYC, Intel Xeon).", "r²SCAN+rVV10 elastic constants in VASP, 6 runs (98 to 101 atoms): 487 to 991 s each on 16 vCPUs (AMD EPYC).", "HSE06 levels in VASP, 4 runs (98 to 101 atoms): 101 to 199 s each on 16 vCPUs (AMD EPYC, Intel Xeon).", "r²SCAN optical spectrum in VASP, 4 runs (98 to 101 atoms): 273 to 651 s each on 16 vCPUs (AMD EPYC, Intel Xeon)."]}